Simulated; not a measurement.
{"formula": "LaAuAl", "space_group": "Pnma", "property": "electric field gradients and quadrupole couplings", "method": {"name": "r²SCAN", "program": "dft", "known_error": "These runs use's own PAW data, which differ from the ground state's."}, "notes": ["The gradients are for atoms at rest. Vzz is the tensor's principal value of largest size. A coupling is the size of eQVzz/h, for the isotope's tabulated quadrupole moment Q (Stone, IAEA, INDC(NDS)-0833, 2021).", "Spin–orbit coupling is left out, which can move the gradients at and beside Au. In our tests it moved some heavy elements' by next to nothing, and Bi's in Bi₂Se₃ by over half.", "The remaining notes are on the crystal's structure and ground state.", "A real form can lie above another if it is made at high pressure or temperature. DFT can also misrank two forms, as r²SCAN puts rutile above anatase, and hcp Co above bcc."], "caution": "Some of these results are doubtful; see the notes after them.", "values": {"sites": {"La": {"Vzz_1e21_V_per_m2": 9.33, "asymmetry": 0.5, "isotope": "139La", "quadrupole_coupling_size_MHz": 46.5, "highest_NQR_line_MHz": 9.7}, "Au": {"Vzz_1e21_V_per_m2": 8.72, "asymmetry": 0.7, "Vzz_axis": "at 76° to its shortest bond (to Al)", "isotope": "197Au", "quadrupole_coupling_size_MHz": 115, "highest_NQR_line_MHz": 62.2}, "Al": {"Vzz_1e21_V_per_m2": 0.8, "asymmetry": 0.57, "isotope": "27Al", "quadrupole_coupling_size_MHz": 2.85, "highest_NQR_line_MHz": 0.809}}}, "structure": {"cell": {"a": 7.728, "b": 4.668, "c": 7.704}, "sites": [["La", "4c", 0.0134, 0.25, 0.1904], ["Au", "4c", 0.3063, 0.25, 0.9079], ["Al", "4c", 0.1705, 0.25, 0.583]], "relaxed_in": "r²SCAN", "starting_structure": "a calculated one from the Materials Project"}, "ground_state": {"method": "r²SCAN", "program": "dft", "energy_above_hull_meV_per_atom": 23, "magnetic_order": "none"}, "notes_on_the_results": {"notes": ["By Löwdin's projections in the DFT code, Au's d orbitals hold 9.52 electrons, and dxy + dx²−y² − (dxz + dyz)/2 − dz² is 0.00, with z along the axis of Vzz. These counts move charge from anions to cations, so they compare only between sites with like neighbours, and to about 0.03 electron. A positive imbalance makes Vzz more positive, but uneven p orbitals, which aren't counted, often outweigh it.", "The gradient at Au is less sure than the known error says. Those of linear gold(I) were 11 to 38% too small, and those of square-planar gold(III) up to 1.9 mm/s off, most of all where the measured one is near zero.", "At La and Al, a coarser mesh of k-points may change the gradient by up to a quarter, or by 0.04 × 10²¹ V/m² where it is small.", "The remaining notes are on the crystal's structure and ground state.", "The crystal lies 23 meV per atom above another structure of this formula, one from OQMD in space group Imm2."]}, "run_times": {"this_property": ["r²SCAN single point with electric field gradients (12 atoms, 648 k-points): 76 s on 4 vCPUs (Intel Xeon).", "r²SCAN single point with electric field gradients on a coarser k-mesh as a check (12 atoms, 320 k-points): 37 s on 4 vCPUs (Intel Xeon).", "r²SCAN single point (12 atoms, 320 k-points): 11 s on 16 vCPUs (AMD EPYC).", "Together these used 10 vCPU-minutes."]}}